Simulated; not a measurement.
{"formula": "In2AsP", "space_group": "P-4m2", "property": "Seebeck coefficient against doping and temperature", "of": {"carriers": "holes"}, "method": {"name": "Boltzmann equation at a constant relaxation time, on HSE06's bands with spin–orbit coupling, as our own script fitted them to its levels and r²SCAN's", "program": "The DFT code and BoltzTraP2 26.3.1", "known_error": "In our tests on 16 doped crystals with gaps under 1 eV in r²SCAN, it missed 66 measured coefficients by 20 μV/K in the median, and nine in ten by under 70."}, "notes": ["BoltzTraP2 interpolated the bands from 178 k-points that symmetry leaves distinct, and misses further points near the edges by about 1 meV.", "Each mass is that of one parabolic band with as many holes and the same conductivity or Seebeck coefficient.", "The values without an axis are for grains of all orientations side by side.", "While one sign of carrier conducts, the coefficient depends on how the relaxation time changes with energy, and not on its length. The second set of values has scattering in proportion to the density of states, which in doped crystals missed measurements by more, nearly always falling short, and sometimes had the wrong sign.", "Doping only moves the Fermi level in the static crystal's bands, which is crude at 10²¹ per cm³. Phonon drag and polarons are left out, and whether the crystal can be so doped or so heated isn't calculated."], "caution": "Some of these results are doubtful; see the notes after them.", "values": {"net_doping_per_cm3": [1e+18, 1e+19, 1e+20, 1e+21], "seebeck_coefficient_microvolt_per_K": {"300 K": [452, 262, 111, 42], "600 K": [570, 374, 196, 79], "900 K": [591, 445, 258, 112]}, "seebeck_coefficient_with_scattering_by_density_of_states_microvolt_per_K": {"300 K": [354, 180, 59, 21], "600 K": [475, 286, 122, 41], "900 K": [-255, 330, 174, 60]}, "seebeck_coefficient_by_axis_microvolt_per_K": {"a": {"300 K": [451, 262, 111, 42], "600 K": [570, 374, 196, 79], "900 K": [591, 445, 258, 112]}, "c": {"300 K": [454, 262, 110, 42], "600 K": [570, 374, 197, 79], "900 K": [591, 446, 258, 111]}}, "conductivity_over_relaxation_time_1e18_per_ohm_m_s": {"300 K": [0.059, 0.58, 5.5, 50], "600 K": [0.055, 0.55, 5.3, 49], "900 K": [0.055, 0.52, 5.2, 49]}, "conductivity_over_relaxation_time_by_axis_1e18_per_ohm_m_s": {"a": {"300 K": [0.06, 0.59, 5.5, 50], "600 K": [0.055, 0.55, 5.4, 50], "900 K": [0.055, 0.53, 5.2, 49]}, "c": {"300 K": [0.057, 0.57, 5.3, 49], "600 K": [0.053, 0.53, 5.2, 49], "900 K": [0.054, 0.51, 5.0, 48]}}, "undoped_seebeck_coefficient_microvolt_per_K": {"600 K": -515, "900 K": -326}, "undoped_seebeck_coefficient_with_scattering_by_density_of_states_microvolt_per_K": {"600 K": -662, "900 K": -429}, "undoped_seebeck_coefficient_by_axis_microvolt_per_K": {"a": {"600 K": -514, "900 K": -324}, "c": {"600 K": -519, "900 K": -329}}, "undoped_conductivity_over_relaxation_time_1e18_per_ohm_m_s": {"600 K": 0.0012, "900 K": 0.031}, "undoped_conductivity_over_relaxation_time_by_axis_1e18_per_ohm_m_s": {"a": {"600 K": 0.0012, "900 K": 0.031}, "c": {"600 K": 0.0012, "900 K": 0.031}}, "undoped_carriers_of_each_sign_per_cm3": {"600 K": 2600000000000000.0, "900 K": 7.6e+16}, "fermi_level_below_the_valence_band_top_eV": {"300 K": [-0.06, 0.01, 0.11, 0.35], "600 K": [-0.19, -0.07, 0.07, 0.34], "900 K": [-0.35, -0.17, 0.03, 0.33]}, "conductivity_mass_in_electron_masses": {"300 K": [0.48, 0.48, 0.52, 0.57], "600 K": [0.51, 0.52, 0.53, 0.57], "900 K": [0.54, 0.54, 0.55, 0.58]}, "seebeck_mass_in_electron_masses": {"300 K": [0.72, 0.75, 0.88, 1.4], "600 K": [0.91, 0.92, 1.0, 1.4], "900 K": [1.1, 1.1, 1.1, 1.4]}, "highest_power_factor_over_relaxation_time_1e10_W_per_m_K2_s": {"300 K": 8.8, "600 K": 31, "900 K": 61}, "doping_at_that_power_factor_per_cm3": {"300 K": 9e+20, "600 K": 1e+21, "900 K": 1e+21}, "seebeck_coefficient_at_that_power_factor_microvolt_per_K": {"300 K": 44, "600 K": 81, "900 K": 112}, "with_a_coefficient_of_at_least_100_microvolt_per_K": {"highest_power_factor_over_relaxation_time_1e10_W_per_m_K2_s": {"300 K": 6.8, "600 K": 30}, "doping_at_that_power_factor_per_cm3": {"300 K": 1e+20, "600 K": 6e+20}, "seebeck_coefficient_at_that_power_factor_microvolt_per_K": {"300 K": 100, "600 K": 101}}, "gap_of_these_bands_eV": 0.81}, "structure": {"cell": {"a": 4.231, "c": 5.98}, "sites": [["In", "2g", 0, 0.5, 0.2578], ["As", "1a", 0, 0, 0], ["P", "1c", 0.5, 0.5, 0.5]], "relaxed_in": "r²SCAN+rVV10", "starting_structure": "a calculated one from the Materials Project"}, "ground_state": {"method": "r²SCAN+rVV10", "program": "dft", "energy_above_hull_meV_per_atom": 5, "magnetic_order": "none"}, "notes_on_the_results": {"notes": ["The bands are r²SCAN's, corrected by a fit to HSE06's own levels at 63 k-points. Near the edges the fit misses a point that is left out of it by about 1 meV, on average.", "The bands have a gap of 0.81 eV, against a gap of 0.52 eV in r²SCAN with spin–orbit coupling.", "Within 0.3 eV of their top, the valence bands have maxima at Γ (one valley), at Γ (one valley, 0.02 eV lower) and at Γ (one valley, 0.27 eV lower).", "The undoped crystal's own electrons and holes change the coefficient by 10 μV/K or more up to 10¹⁸ per cm³ at 900 K, and the second set's often at heavier doping and lower temperature too. Those values hang on the gap, and on giving electrons and holes the same relaxation time.", "The undoped values hang on the gap, and the coefficient above all on the assumption that electrons and holes have the same relaxation time. At 600 and 900 K they hold only for a perfect crystal, since a real one's defects can outnumber so few carriers. At 300 K the gap is too wide for the sums to give them.", "The highest power factor is sought among the dopings of 10¹⁷ to 10²¹ per cm³ that give the coefficient the carriers' own sign, and leave the Fermi level within 0.5 eV of the gap. At 900 K it is still rising at one of those limits. At 300 and 600 K its coefficient is under 100 μV/K in size, so the carriers' own conduction of heat would leave a poor thermoelectric.", "The remaining notes are on the crystal's structure and ground state.", "At its size, the gap in r²SCAN+rVV10 is typically 20 to 40% too narrow, by our tests, and can be under half the real one."]}, "run_times": {"this_property": ["r²SCAN single point, 2 runs (4 atoms): 4 s (96 k-points) and 6 s (392 k-points) on 4 vCPUs (AMD EPYC).", "r²SCAN single point with band energies, 2 runs (4 atoms, 216 k-points): 6 s (bands at 3 k-points) and 10 s (bands at 123 k-points) on 4 vCPUs (AMD EPYC).", "r²SCAN+SOC single point with band energies, 3 runs (4 atoms, 245 k-points): from 11 s (bands at 15 k-points) to 15 s (bands at 16 k-points) on 4 vCPUs (AMD EPYC), summing to 40 s.", "r²SCAN+SOC single point with band energies, 2 runs (4 atoms, 245 k-points): 8 s (bands at 79 k-points) and 10 s (bands at 99 k-points) on 16 vCPUs (AMD EPYC).", "Gaussian-process model of a hybrid's correction to the bands, 3 runs: 1 to 2 s each on 4 vCPUs (AMD EPYC), summing to 4 s.", "HSE06+SOC single point with band energies, 2 runs (4 atoms, 64 k-points, light settings): 45 s (bands at 20 k-points) and 66 s (bands at 28 k-points) on 16 vCPUs (AMD EPYC).", "BoltzTraP2, band interpolation and Boltzmann transport (4 atoms, 10 bands, 178 irreducible k-points): 14 s on 4 vCPUs (AMD EPYC).", "BoltzTraP2, band interpolation and search for valleys (4 atoms, 10 bands, 178 irreducible k-points): 16 s on 4 vCPUs (AMD EPYC).", "Together these used 41 vCPU-minutes."]}}